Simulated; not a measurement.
{"formula": "ZrMoGe", "space_group": "Pnma", "property": "surface energy and work function", "of": {"face": "(2 1 0)", "termination": "Ge, with Zr at 0.25 Å beneath it as cut"}, "method": {"name": "r²SCAN on a slab", "program": "dft", "known_error": "In our r²SCAN tests, work functions were 0.2 eV too low on average and up to 0.7 (37 faces of 16 crystals), and five elements' mean surface energies within 21% of measurement; compounds' are untested."}, "notes": ["The surface stress is rough: in our test on one face of a metal, it went from 0.8 to 1.9 N/m with the mesh and the thickness.", "The slab is bare and stoichiometric. A learned potential (PET-OMat) chose its cut and starting positions, from which r²SCAN relaxed it. A reconstruction may have been missed, and no other thickness was tried."], "structure": {"cell": {"a": 7.028, "b": 3.574, "c": 8.343}, "sites": [["Zr", "4c", 0.0485, 0.25, 0.1676], ["Mo", "4c", 0.1277, 0.25, 0.5598], ["Ge", "4c", 0.2509, 0.25, 0.8615]], "relaxed_in": "r²SCAN", "starting_structure": "a calculated one from the Materials Project", "slab": {"atoms": 60, "thickness_A": 12.5, "surface_cell": {"a": 8.34, "b": 10.02, "gamma": 90.0}}}, "values": {"surface_energy_J_per_m2": 1.94, "work_function_eV": 4.31, "tensile_surface_stress_averaged_over_directions_N_per_m": 1.8, "outer_atoms_move_out_from_slab_middle_A": {"Ge": 0.08}}, "ground_state": {"method": "r²SCAN", "program": "dft", "energy_above_hull_meV_per_atom": 0, "magnetic_order": "none"}, "notes_on_the_results": {"notes": ["The cut breaks 14.3 Zr–Mo (3.03 to 3.51 Å), 9.6 Mo–Ge (2.58 to 2.73 Å), 9.6 Zr–Ge (2.77 to 2.79 Å), 7.2 Zr–Zr (3.39 to 3.57 Å) and 2.4 Mo–Mo (2.72 Å) bonds per nm², for the two new faces together."]}, "run_times": {"this_property": ["The learned potential PET-OMat, first guess at the structure, which DFT may not use (12 atoms): 9 s on 4 vCPUs (Intel Xeon).", "The learned potential PET-OMat, screening and relaxations of candidate slabs, 3 runs (at most 112 atoms): from 33 s (1 face) to 3.8 min (14 faces) on 16 vCPUs (AMD EPYC), summing to 5.1 min.", "r²SCAN relaxation in a fixed cell (60 atoms, 20 k-points, cell with vacuum, 6 steps): 6 s on one H100 GPU.", "r²SCAN relaxation in a fixed cell, 2 runs (24 atoms, cell with vacuum, 5 steps): 2.8 min (44 k-points) and 4.5 min (66 k-points) on 4 vCPUs (Intel Xeon).", "r²SCAN single point, 2 runs (cell with vacuum): 52 s (24 atoms, 80 k-points) and 2.2 min (60 atoms, 42 k-points) on 16 vCPUs (Intel Xeon).", "r²SCAN single point, 4 runs: from 53 s (12 atoms, 1,040 k-points) to 8.5 min (24 atoms, 128 k-points, cell with vacuum) on 4 vCPUs (Intel Xeon), summing to 12 min.", "Together these used 3.5 vCPU-hours and 6 s of an H100.", "These runs were for 3 cuts of its faces together."]}}